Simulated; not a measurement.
{"formula": "Bi2Ge2S5", "space_group": "P-3m1", "property": "Seebeck coefficient against doping and temperature", "of": {"carriers": "electrons"}, "method": {"name": "Boltzmann equation at a constant relaxation time, on HSE06's bands with spin–orbit coupling, as our own script fitted them to its levels and r²SCAN's", "program": "The DFT code and BoltzTraP2 26.3.1", "known_error": "In our tests on 16 doped crystals with gaps under 1 eV in r²SCAN, it missed 66 measured coefficients by 20 μV/K in the median, and nine in ten by under 70. Our checks add no k-points between the lines that a note describes, so a value can occasionally be off by several times what they show, above all where many bands cross near an edge, as in a supercell."}, "notes": ["Each mass is that of one parabolic band with as many electrons and the same conductivity or Seebeck coefficient. Those are of the electrons alone, and count the undoped crystal's own among them.", "While one sign of carrier conducts, the coefficient depends on how the relaxation time changes with energy, and not on its length. The second set of values has scattering in proportion to the density of states, which in doped crystals missed measurements by more, nearly always falling short, and sometimes had the wrong sign.", "Doping only moves the Fermi level in the static crystal's bands, which is crude at 10²¹ per cm³. Phonon drag and polarons are left out, and whether the crystal can be so doped or so heated isn't calculated.", "The remaining notes are on the crystal's structure and ground state.", "The ground state's two gaps alone don't show whether spin–orbit coupling has inverted the bands.", "Without spin–orbit coupling, the gap in r²SCAN+rVV10 of a compound of Pb, Bi or Po can be far wider than the real one, as it is in PbTe and Bi₂Te₃.", "With spin–orbit coupling a gap in r²SCAN+rVV10 is usually too narrow, unless the bands are inverted, so it needn't be nearer the real one than the gap without."], "caution": "Some of these results are doubtful; see the notes after them.", "structure": {"cell": {"a": 3.925, "c": 15.657}, "sites": [["Bi", "2c", 0, 0, 0.3154], ["Ge", "2d", "1/3", "2/3", 0.0971], ["S", "1a", 0, 0, 0], ["S", "2d", "1/3", "2/3", 0.4099], ["S", "2d", "1/3", "2/3", 0.8074]], "relaxed_in": "r²SCAN+rVV10", "starting_structure": "a calculated one, made by putting other elements into a structure from the Materials Project or the Crystallography Open Database and relaxing it with the learned potential PET-OMat"}, "values": {"net_doping_per_cm3": [1e+18, 1e+19, 1e+20, 1e+21], "seebeck_coefficient_microvolt_per_K": {"300 K": [-374, -192, -78, null], "600 K": [-451, -299, -140, null], "900 K": [-39, -299, -185, null]}, "seebeck_coefficient_with_scattering_by_density_of_states_microvolt_per_K": {"300 K": [-300, -116, -45, null], "600 K": [-408, -226, -104, null], "900 K": [-317, -286, -140, null]}, "seebeck_coefficient_by_axis_microvolt_per_K": {"a": {"300 K": [-378, -197, -82, null], "600 K": [-470, -305, -142, null], "900 K": [-124, -319, -186, null]}, "c": {"300 K": [-332, -139, 53, null], "600 K": [-189, -199, -8, null], "900 K": [454, 69, -142, null]}}, "conductivity_over_relaxation_time_1e18_per_ohm_m_s": {"300 K": [0.065, 0.59, 3.6, null], "600 K": [0.049, 0.44, 3.7, null], "900 K": [0.21, 0.44, 3.6, null]}, "conductivity_over_relaxation_time_by_axis_1e18_per_ohm_m_s": {"a": {"300 K": [0.088, 0.8, 5.3, null], "600 K": [0.068, 0.63, 5.4, null], "900 K": [0.27, 0.63, 5.3, null]}, "c": {"300 K": [0.019, 0.16, 0.28, null], "600 K": [0.0098, 0.071, 0.24, null], "900 K": [0.094, 0.067, 0.22, null]}}, "undoped_seebeck_coefficient_microvolt_per_K": {"300 K": 40, "600 K": 73, "900 K": 43}, "undoped_seebeck_coefficient_with_scattering_by_density_of_states_microvolt_per_K": {"300 K": -813, "600 K": -415, "900 K": -304}, "undoped_seebeck_coefficient_by_axis_microvolt_per_K": {"a": {"300 K": -266, "600 K": -79, "900 K": -49}, "c": {"300 K": 855, "600 K": 603, "900 K": 479}}, "undoped_conductivity_over_relaxation_time_1e18_per_ohm_m_s": {"300 K": 1.4e-05, "600 K": 0.016, "900 K": 0.21}, "undoped_conductivity_over_relaxation_time_by_axis_1e18_per_ohm_m_s": {"a": {"300 K": 1.6e-05, "600 K": 0.018, "900 K": 0.25}, "c": {"300 K": 1.2e-05, "600 K": 0.011, "900 K": 0.11}}, "undoped_carriers_of_each_sign_per_cm3": {"300 K": 110000000000000.0, "600 K": 1.7e+17, "900 K": 2.7e+18}, "fermi_level_above_the_conduction_band_bottom_eV": {"300 K": [-0.05, 0.02, 0.13, null], "600 K": [-0.17, -0.04, 0.11, null], "900 K": [-0.22, -0.12, 0.09, null]}, "conductivity_mass_in_electron_masses": {"300 K": [0.43, 0.48, 0.78, null], "600 K": [0.61, 0.64, 0.77, null], "900 K": [0.71, 0.72, 0.78, null]}, "seebeck_mass_in_electron_masses": {"300 K": [0.39, 0.41, 0.59, null], "600 K": [0.5, 0.51, 0.59, null], "900 K": [0.56, 0.56, 0.61, null]}, "highest_power_factor_over_relaxation_time_1e10_W_per_m_K2_s": {"300 K": 2.4, "600 K": 11, "900 K": 23}, "doping_at_that_power_factor_per_cm3": {"300 K": 2e+20, "600 K": 8e+20, "900 K": 9e+20}, "seebeck_coefficient_at_that_power_factor_microvolt_per_K": {"300 K": -66, "600 K": -62, "900 K": -88}, "with_a_coefficient_of_at_least_100_microvolt_per_K": {"highest_power_factor_over_relaxation_time_1e10_W_per_m_K2_s": {"300 K": 2.3, "600 K": 7.2, "900 K": 15}, "doping_at_that_power_factor_per_cm3": {"300 K": 2e+19, "600 K": 1e+20, "900 K": 4e+20}, "seebeck_coefficient_at_that_power_factor_microvolt_per_K": {"300 K": -142, "600 K": -122, "900 K": -100}}, "gap_of_these_bands_eV": 0.62}, "ground_state": {"method": "r²SCAN+rVV10", "program": "dft", "energy_above_hull_meV_per_atom": 85, "magnetic_order": "none"}, "notes_on_the_results": {"notes": ["The bands are r²SCAN's, corrected by a fit to HSE06's own levels at 37 k-points. Near the edges the fit misses a point that is left out of it by about 3 meV, on average.", "The bands have a gap of 0.62 eV, against a gap of 0.39 eV in r²SCAN with spin–orbit coupling.", "The sums count the calculated bands' states within 1.2 eV of the band edges, with BoltzTraP2's limit on the Fermi function's argument (fd._FD_XMAX) set to 60. For the second set, our script finds the mean squared velocity at each energy in bins of 0.005 meV, on up to eight randomly shifted k-meshes.", "BoltzTraP2 interpolated the bands from 1,711 k-points that symmetry leaves distinct, and misses further points near the edges by about 1 meV. The crystal's lattice planes lie up to 15.7 Å apart, so each k-point near a band edge was put on a line of 16 across the zone, at right angles to those planes. As a check, the sums were repeated with lines of half as many, and with a Fourier series that is smoother from one line to the next, each time with other random shifts. That changes the given tables of Seebeck coefficients and conductivities by 1% or less, with a coefficient's size taken as at least 86 μV/K and at most 500.", "The undoped crystal's own electrons and holes change the coefficient by 10 μV/K or more up to 10¹⁸ per cm³ at 600 K and up to 10¹⁹ at 900 K, and the second set's often at heavier doping and lower temperature too. Those values hang on the gap, and on giving electrons and holes the same relaxation time.", "The undoped values hang on the gap, and the coefficient above all on the assumption that electrons and holes have the same relaxation time. At 300, 600 and 900 K the two sets disagree even in its sign, so the bands alone don't settle it. At 300 K they hold only for a perfect crystal, since a real one's defects can outnumber so few carriers.", "A null Seebeck coefficient at one doping is where the Fermi level would lie over 0.5 eV beyond the gap, which wasn't calculated.", "The values without an axis are for grains of all orientations side by side. It can conduct under 5% as well along c as it does at best, so the coefficient there is of little use, and a few carriers of the other sign can set it.", "The highest power factor is sought among the dopings of 10¹⁷ to 10²¹ per cm³ that give the coefficient the carriers' own sign, and leave the Fermi level within 0.5 eV of the gap. At 600 and 900 K it is still rising at one of those limits. At 300, 600 and 900 K its coefficient is under 100 μV/K in size, so the carriers' own conduction of heat would leave a poor thermoelectric."]}, "run_times": {"this_property": ["r²SCAN single point (9 atoms, 72 k-points): 7 s on 4 vCPUs (Intel Xeon Platinum 8375C).", "r²SCAN single point (9 atoms, 225 k-points): 8 s on 4 vCPUs (AMD EPYC).", "r²SCAN single point with band energies, 3 runs (9 atoms, 144 k-points): from 8 s (bands at 19 k-points) to 16 s (bands at 96 k-points) on 4 vCPUs (AMD EPYC), summing to 32 s.", "r²SCAN+SOC single point with band energies, 5 runs (9 atoms, 144 k-points): from 9 s (bands at 7 k-points) to 25 s (bands at 100 k-points) on 16 vCPUs (AMD EPYC), summing to 77 s.", "Gaussian-process model of a hybrid's correction to the bands, 3 runs: 1 to 2 s each on 4 vCPUs (AMD EPYC), summing to 4 s.", "HSE06+SOC single point with band energies, 2 runs (9 atoms, 36 k-points, light settings): 1.9 min (bands at 12 k-points) and 2.8 min (bands at 18 k-points) on 16 vCPUs (AMD EPYC).", "r²SCAN+SOC single point with band energies, 10 runs (9 atoms, 144 k-points): from 25 s (bands at 150 k-points) to 53 s (bands at 149 k-points) on 16 vCPUs (Intel Xeon), summing to 6.7 min.", "BoltzTraP2, band interpolation and Boltzmann transport, 3 runs (9 atoms, 7 bands): from 17 s (863 irreducible k-points) to 53 s (1,711 irreducible k-points) on 4 vCPUs (AMD EPYC), summing to 1.8 min.", "Together these used 3.5 vCPU-hours."]}}